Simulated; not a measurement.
{"formula": "Nb6CuGa", "space_group": "Pm-3", "property": "optical response and colour of a metal", "method": {"name": "r²SCAN", "program": "dft", "known_error": "In our tests on 21 metals, its reflectance near 633 nm missed the measured one by 4 percentage points in the median, but by 19 to 28 in copper, TiN and AuAl₂, and in an earlier test by 38 in VN."}, "notes": ["The spectrum is that of independent particles, without local fields or spin–orbit coupling. The free electrons' damping isn't calculated, but taken as 0.1 eV. The transitions between bands are smeared by 0.1 eV, and their lifetimes, which would smooth peaks and dips, are left out.", "A reflectance is a flat surface's at normal incidence, and the colour is that of its mirror reflection in daylight. They and ε are means over polarisations. The film is free-standing and has that mean ε, and the sunlight is AM1.5G. The sphere is far smaller than the wavelength, and a value for a range is a mean over photon energy.", "The lowest plasmon is taken as the first energy at which ε₁ rises through zero with an ε₂ under 2, or under 5 if that zero is sharp. The strongest peak of energy loss can lie far higher. Over 8 eV ε₁ often grazes zero, so the plasmon can be many eV wide, and another zero could have counted. Its energy hasn't been tested against measurement."], "structure": {"cell": {"a": 5.132}, "sites": [["Nb", "6f", 0.2462, 0, 0.5], ["Cu", "1a", 0, 0, 0], ["Ga", "1b", 0.5, 0.5, 0.5]], "relaxed_in": "r²SCAN", "starting_structure": "a calculated one from the Alexandria database"}, "values": {"unscreened_plasma_energy_of_free_electrons_eV": 4.06, "lowest_plasmon_eV": 19.59, "interband_onset_eV": null, "reflectance_percent": {"450 nm": 59, "550 nm": 61, "633 nm": 65, "650 nm": 66}, "permittivity_at_633_nm": {"ε1": -9.0, "ε2": 29}, "interband_ε2": {"0.5 eV": 139, "0.75 eV": 62, "1 eV": 49, "1.25 eV": 37, "1.5 eV": 38, "2 eV": 27, "3 eV": 20, "5 eV": 11}, "plasmonic_quality_−ε1/ε2_at_633_nm": 0.31, "colour_CIELAB": {"L*": 83, "a*": 3, "b*": 2, "C*": 4}, "sunlight_absorbed_by_an_opaque_piece_percent": 33, "daylight_through_a_10_nm_film_percent": 17, "absorption_of_a_small_sphere_in_water_um2_per_um3": {"400 to 700 nm": 11, "700 to 1350 nm": 3.6}, "mean_interband_ε2_from_800_to_2500_nm": 57}, "ground_state": {"method": "r²SCAN", "program": "dft", "energy_above_hull_meV_per_atom": 71, "magnetic_order": "none"}, "notes_on_the_results": {"notes": ["With the transitions between bands, the lowest plasmon lies at 19.59 eV, where the mean ε₁ rises through zero and ε₂, with the free electrons' part, is 0.54.", "The mean ε₂ of the transitions between bands is already over 1 at 0.3 eV, the lowest energy that is looked at, so no onset is given. A clear window, in which it stays under 1 just above the plasmon, is looked for only where the plasmon lies under 5 eV.", "The absorption of a small sphere of it in water has no strong, clear peak between 0.5 and 5 eV, but rises to 48 μm² per μm³ by 5 eV. The sphere's plasmon needs ε₁ near −3.5 and a small ε₂."]}, "run_times": {"this_property": ["r²SCAN single point with independent-particle optics (8 atoms, 432 k-points, 128 bands, k·p interpolation between the k-points): 50 s on 4 vCPUs (AMD EPYC)."]}}